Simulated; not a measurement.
{"guest": "Cu", "face": "ε-TaN(10-11)", "about": "Cu in place of Ta, from the face inwards. That bears on whether it gathers at the face of a growing film of TaN, or is buried in it. The face was cut from the crystal with a = 5.21, c = 2.91 Å, with N outermost.", "method": "Plane-wave PAW DFT in VASP 6.6.1, with its usual datasets at 450 eV. rev-vdW-DF2 made the structures, from the proposals of the learned potential PET-MAD. RPBE, BEEF-vdW and r²SCAN+rVV10 are single points on those, with all lengths scaled to each one's own lattice. The face is an ideal one, in a small cell with no other defect, and energies are electronic unless they say otherwise. The slab is Ta45N45, 11.6 Å thick with its lowest 33 atoms held, in a cell of 0.84 nm² by 25.2 Å. Its k-mesh is 2×2 shifted for structures and 4×4 shifted for energies, which are extrapolated from a Gaussian smearing of 0.2 eV, and have a dipole correction. The slab's runs have no spin, and each state was tested for a magnet from one start in rev-vdW-DF2. Against rev-vdW-DF2's, lengths are +0.8% in RPBE, +0.4% in BEEF-vdW, -0.2% in r²SCAN+rVV10. The guest is counted from solid Cu, and the atom that it replaces from solid Ta, which needn't be in equilibrium with this compound.", "search": "One Ta atom was replaced in each of 4 of its planes, which belong to 2 unlike sublattices. Energies are compared within each. At each site, PET-MAD relaxed 32 starts up to 1.5 Å off the site, and DFT the lowest one or two that stayed within 2.4 Å of it and left the other atoms on theirs. Any structure in which whole planes of the film had slid was set aside, even if lower, since these values are for the unfaulted film. The guest may be lower between the atoms, on top of the face, or where a neighbour has filled the site, none of which is sought here, and nor is any barrier.", "known_errors": ["Our check against measurements, mostly quoted ones, had only lone atoms in pure metals, with no halogen and only two on a lattice site. It added the interstitials' zero-point energies. For the deepest H's energy against the enthalpy of solution in the bulk, in 14 cases (H), rev-vdW-DF2 was off by a mean 0.11 eV (24% of their mean size), and by 21% in the changes between them, which met our mark. The first figure is 42% in RPBE, 52% in BEEF-vdW and 23% in r²SCAN+rVV10. For the face's state against the deepest, beside the enthalpy of segregation, in 15 cases (C, S, Si and H), rev-vdW-DF2 was off by a mean 0.29 eV (23% of their mean size), and by 56% in the changes between them, which missed our mark. The first figure is 25% in RPBE, 25% in BEEF-vdW and 30% in r²SCAN+rVV10. Those on a lattice site were off by 0.70 eV (50%) and 0.75 eV (79%), against measurements that we had marked beforehand as weak.", "In random samples, the differences between a case's states and tops moved by a mean 0.01 eV (1% of their mean size) and at most 0.10 eV, in 174 cases, with two more k-points each way in rev-vdW-DF2. Lone atoms' formation energies then moved by a mean 0.01 eV (1% of their mean size) and at most 0.14 eV, in 171 cases. The Bader charges' grid wasn't tested.", "Our DFT code, a second code with its own datasets, differed on the energies between states and tops by a mean 0.02 eV (1% of their mean size) and at most 0.14 eV, in 122 cases, and in r²SCAN+rVV10 by a mean 0.02 eV (1% of their mean size) and at most 0.15 eV, in 122 cases. It didn't repeat the formation energies.", "On lattice sites, a larger slab moved those differences in rev-vdW-DF2 by a mean 0.11 eV (13% of their mean size) and at most 0.53 eV, in 18 cases, and the formation energies by a mean 0.09 eV (5% of their mean size) and at most 0.59 eV, in 20 cases.", "Between the atoms, a larger slab moved those differences in rev-vdW-DF2 by a mean 0.08 eV (4% of their mean size) and at most 0.37 eV, in 9 cases, and the formation energies by a mean 0.05 eV (4% of their mean size) and at most 0.20 eV, in 9 cases.", "With three times the starts, on the same potential, 1 of 119 states and 1 of 15 tops were new or over 0.05 eV lower."], "sites": [{"site_under_the_outermost_atoms_Å": 0.6, "sublattice": "A", "the_guest_lies": "in the site", "formation_energy_eV": {"rev-vdW-DF2": 1.75, "RPBE": 1.54, "BEEF-vdW": 1.51, "r²SCAN+rVV10": 1.82, "range": "0.31 eV, 19% of their mean size", "signs": "agree"}, "energy_over_that_at_3.7_Å_eV": {"rev-vdW-DF2": -2.75, "RPBE": -2.59, "BEEF-vdW": -2.67, "r²SCAN+rVV10": -2.81, "range": "0.22 eV, 8% of their mean size", "signs": "agree"}, "in_rev-vdW-DF2": {"move_off_the_site_Å": 0.49, "height_over_the_clean_face's_outermost_atoms_Å": -0.69, "nearest_neighbours_Å": {"N": [1.94, 2.01, 2.19], "Ta": [2.66, 2.8, 2.93, 2.95, 2.97]}, "bader_charge_e": 0.39, "largest_move_of_a_film_atom_Å": 0.2, "it_and_its_neighbours_Å": "Cu 0.00 0.00 -0.69; N -0.24 1.80 0.00; N 0.54 -1.64 -1.72; N -1.20 0.60 -2.42; Ta 2.52 -0.63 -1.27; Ta 1.39 2.43 -0.89; Ta -1.36 -1.49 -2.81; Ta 0.52 1.21 -3.33; Ta -1.77 2.32 -1.22"}}, {"site_under_the_outermost_atoms_Å": 0.9, "sublattice": "B", "the_guest_lies": "in the site", "formation_energy_eV": {"rev-vdW-DF2": 2.41, "RPBE": 2.1, "BEEF-vdW": 2.12, "r²SCAN+rVV10": 2.53, "range": "0.43 eV, 19% of their mean size", "signs": "agree"}, "energy_over_that_at_3.3_Å_eV": {"rev-vdW-DF2": -1.31, "RPBE": -1.43, "BEEF-vdW": -1.49, "r²SCAN+rVV10": -1.39, "range": "0.18 eV, 13% of their mean size", "signs": "agree"}, "in_rev-vdW-DF2": {"move_off_the_site_Å": 0.39, "height_over_the_clean_face's_outermost_atoms_Å": -1.2, "nearest_neighbours_Å": {"N": [2.01, 2.03], "Ta": [2.66, 2.99, 3.01]}, "bader_charge_e": 0.19, "largest_move_of_a_film_atom_Å": 1.18, "it_and_its_neighbours_Å": "Cu 0.00 0.00 -1.20; N 1.67 -1.03 -0.76; N -0.14 1.94 -1.78; Ta -1.06 -1.19 -3.34; Ta 2.27 -0.96 -2.90; Ta 0.81 -2.90 -1.19"}}, {"site_under_the_outermost_atoms_Å": 3.3, "sublattice": "B", "the_guest_lies": "in the site", "formation_energy_eV": {"rev-vdW-DF2": 3.72, "RPBE": 3.53, "BEEF-vdW": 3.6, "r²SCAN+rVV10": 3.93, "range": "0.40 eV, 11% of their mean size", "signs": "agree"}, "in_rev-vdW-DF2": {"move_off_the_site_Å": 0.13, "height_over_the_clean_face's_outermost_atoms_Å": -3.22, "nearest_neighbours_Å": {"N": [2.02, 2.03, 2.08], "Ta": [2.82]}, "bader_charge_e": 0.41, "largest_move_of_a_film_atom_Å": 0.1, "it_and_its_neighbours_Å": "Cu 0.00 0.00 -3.22; N 1.61 -1.22 -3.31; N -0.08 1.74 -4.26; N -1.76 -0.69 -2.36; Ta 0.78 1.23 -0.80"}}, {"site_under_the_outermost_atoms_Å": 3.7, "sublattice": "A", "the_guest_lies": "in the site", "formation_energy_eV": {"rev-vdW-DF2": 4.5, "RPBE": 4.12, "BEEF-vdW": 4.17, "r²SCAN+rVV10": 4.63, "range": "0.51 eV, 12% of their mean size", "signs": "agree"}, "in_rev-vdW-DF2": {"move_off_the_site_Å": 0.26, "height_over_the_clean_face's_outermost_atoms_Å": -3.51, "nearest_neighbours_Å": {"N": [2.12, 2.18, 2.21, 2.28, 2.36, 2.43], "Ta": [2.79, 2.86, 2.96, 2.97]}, "bader_charge_e": 0.63, "largest_move_of_a_film_atom_Å": 0.29, "it_and_its_neighbours_Å": "Cu 0.00 0.00 -3.51; N -1.76 -0.89 -4.29; N -0.81 0.41 -1.53; N 1.83 -0.39 -2.34; N 0.91 2.08 -3.31; N 0.92 -1.73 -4.82; N -0.01 0.77 -5.81; Ta -2.68 0.46 -2.87; Ta 1.09 1.44 -1.29; Ta 1.60 -2.42 -2.93; Ta -0.71 -1.23 -6.12"}}], "run_times": ["rev-vdW-DF2 single points on a crystal at several volumes in VASP, 3 runs (1 to 6 atoms): 398 to 472 s each on 16 vCPUs (AMD EPYC).", "RPBE single points on a crystal at several volumes in VASP, 3 runs (1 to 6 atoms): 24 to 100 s each on 16 vCPUs (AMD EPYC).", "BEEF-vdW single points on a crystal at several volumes in VASP, 3 runs (1 to 6 atoms): 333 to 478 s each on 16 vCPUs (AMD EPYC).", "r²SCAN+rVV10 single points on a crystal at several volumes in VASP, 3 runs (1 to 6 atoms): 81 to 345 s each on 16 vCPUs (AMD EPYC, Intel Xeon).", "a search with the learned potential PET-MAD, 5 runs (90 atoms): 45 to 117 s each on 16 vCPUs (AMD EPYC, Intel Xeon).", "rev-vdW-DF2 relaxation of a slab in VASP, with the learned potential PET-MAD choosing the steps, 7 runs (90 atoms): 694 to 1,016 s each on 16 vCPUs (AMD EPYC, Intel Xeon).", "rev-vdW-DF2 single point on a slab in VASP, with Bader's charges by critic2, 5 runs (90 atoms): 828 to 2,072 s each on 16 vCPUs (AMD EPYC).", "RPBE, BEEF-vdW and r²SCAN+rVV10 single points on a slab in VASP, 5 runs (90 atoms): 3,897 to 6,545 s each on 16 vCPUs (AMD EPYC, Intel Xeon).", "rev-vdW-DF2 test for spin in VASP, 5 runs (90 atoms): 1,178 to 2,106 s each on 16 vCPUs (AMD EPYC, Intel Xeon)."]}